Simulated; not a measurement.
{"formula": "YZnF5", "space_group": "C2/c", "property": "band gap", "method": {"name": "HSE06, without phonons or spin–orbit coupling, but for the values that name the coupling", "program": "dft"}, "notes": ["Coordinates of k are in the reciprocal axes of the conventional cell."], "values": {"band_gap_eV": 7.71, "gap_type": "direct", "valence_top_at": "Γ", "conduction_bottom_at": "Γ", "least_direct_gap_eV": 7.71, "band_gap_with_spin_orbit_eV": 7.71}, "structure": {"cell": {"a": 8.953, "b": 6.641, "c": 7.505, "beta": 114.47}, "sites": [["Y", "4e", 0, 0.4451, 0.25], ["Zn", "4a", 0, 0, 0], ["F", "4e", 0, 0.1073, 0.25], ["F", "8f", 0.0108, 0.3134, 0.9648], ["F", "8f", 0.2391, 0.0275, 0.6247]], "relaxed_in": "r²SCAN", "starting_structure": "a calculated one from the Alexandria database"}, "ground_state": {"method": "r²SCAN", "program": "dft", "energy_above_hull_meV_per_atom": 65, "band_gap_eV": 5.92, "magnetic_order": "none"}, "notes_on_the_results": {"notes": ["The valence bands are as high at the zone-boundary point k = (1, 0, 0), to within 0.01 eV.", "Spin–orbit coupling doesn't change the gap in r²SCAN on this structure, and so is taken not to change HSE06's."], "on_the_method": {"known_error": "In our tests on 19 halides to which it gave over 6 eV, HSE06 was 2 eV narrower than the measured gap on average."}}, "run_times": {"this_property": ["HSE06 single point with band energies (14 atoms, 45 k-points, bands at 4 k-points): 21 s on 16 vCPUs (AMD EPYC).", "r²SCAN+SOC single point with band energies (14 atoms, 48 k-points, with a search for the band edges over many further k-points): 11 s on 16 vCPUs (AMD EPYC).", "Together these used 8.5 vCPU-minutes.", "Of these, the runs added for a study of the band edges with spin–orbit coupling (methods run: r²SCAN+SOC) used 2.9 vCPU-minutes.", "A calculation may also rest on runs that weren't added for it."]}}